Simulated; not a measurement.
{"formula": "La", "space_group": "P6_3/mmc", "property": "relaxed structure and ground state", "method": {"name": "PBE+D3", "program": "dft", "in_general": "The crystal is relaxed with density functional theory in a plane-wave PAW code, using PBE+D3, with spin. That is PBE, a GGA functional, with the D3(BJ) correction for dispersion forces. DFT starts from a learned potential's guess (PET-MAD or PET-OMat) where that lies near the starting structure, and from the starting structure too where the guess goes far. A few collinear magnetic orders are tried wherever a moment survives, and the relaxation keeps the starting symmetry unless such an order lowers it. All this is at 0 K, for perfectly ordered crystals, without zero-point energy, spin–orbit coupling or a Hubbard U."}, "notes": ["Formation energy: 0.000 eV per atom, from double hcp La (space group P6_3/mmc)."], "values": {"volume_Å3_per_atom": 34.29, "density_g_per_cm3": 6.73, "formation_energy_eV_per_atom": 0.0, "band_gap_eV": 0.0, "magnetic_order": "none"}, "structure": {"cell": {"a": 3.67, "c": 11.761}, "sites": [["La", "2a", 0, 0, 0], ["La", "2c", "1/3", "2/3", 0.25]], "relaxed_in": "PBE+D3", "starting_structure": "a measured one from the Crystallography Open Database", "before_relaxation": {"space_group": "P6_3/mmc", "cell": {"a": 3.77, "c": 12.159}, "sites": [["La", "2a", 0, 0, 0], ["La", "2c", "1/3", "2/3", 0.25]]}}, "measured": ["Measured at an unlisted temperature: a = 3.770 Å and c = 12.159 Å (Wyckoff, Crystal Structures, volume 1, 1963; COD 9008525). The relaxed volume is 8.3% smaller."], "notes_on_the_results": {"notes": ["Relaxed La: space group P6_3/mmc, 4 atoms in the primitive cell, 34.29 Å³ per atom, 6.73 g/cm³", "Neighbours: La1 has 12 La (6 at 3.62 and 6 at 3.67 Å) [cuboctahedron]. La2 has 12 La (6 at 3.62 and 6 at 3.67 Å) [anticuboctahedron].", "Magnetism: no moments. No lower state came from starting with parallel or opposed spins.", "Band gap (PBE+D3): none, so it is a metal. The density of states at the Fermi level, averaged over about 0.1 eV, is 1.57 per eV per atom."]}, "run_times": {"this_calculation": ["PBE+D3 single point, 6 runs: from 1 s (4 atoms, 300 k-points, light settings) to 19 s (8 atoms, 150 k-points, spin-polarised, light settings) on 4 vCPUs (AMD EPYC), summing to 45 s.", "PBE+D3 relaxation, 2 runs (4 atoms): 9 s (400 k-points, 5 steps) and 20 s (1,944 k-points, 4 steps) on 4 vCPUs (AMD EPYC).", "PBE+D3 single point with band energies (4 atoms, 484 k-points, bands at 148 k-points): 6 s on 4 vCPUs (AMD EPYC).", "s-dftd3, D3 dispersion energies at several volumes (4 atoms): 1 s on 4 vCPUs (Intel Xeon).", "Together these used 5.4 vCPU-minutes."]}}